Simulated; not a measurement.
{"formula": "SrRu3O12", "space_group": "R3c", "property": "relaxed structure and formation energy", "method": {"name": "r²SCAN", "program": "dft", "known_error": "On oxides and halides in our tests, it missed measured formation enthalpies by 0.07 eV per atom and volumes by 1% on average. Its competing phases and elements may have used one too. Put on one zero, their energies agreed within 0.13 meV per atom in nine of ten, but about one magnetic run in fifty ended in another state."}, "notes": ["The hull is built from a list of measured and predicted phases of these elements, in the same method. Most of those were relaxed by a learned potential and then loosely by DFT, which in a few left the potential's cell as it was.", "In our tests the cohesive energies of 22 transition metals missed by 0.4 eV per atom on average, and a compound carries its elements' errors in proportion.", "The states at the Fermi level are averaged over about 0.1 eV.", "A label such as O1 counts that element's sites, in the structure's order.", "The formation energy is relative to fcc Sr (ferromagnetic in r²SCAN, unlike the real metal; the moments lower that metal by about 8 meV per Sr atom), hcp Ru and O₂ molecules.", "Our list of phases has no other structure of this formula, so none was compared.", "Without a U, r²SCAN can turn an insulating oxide or halide with moments into a metal.", "r²SCAN can give a metal moments that are too large, or that the real one lacks, and can choose the wrong order."], "caution": "Some of these results are doubtful; see the notes after them.", "structure": {"cell": {"a": 8.785, "c": 28.5}, "sites": [["Sr", "6a", 0, 0, 0], ["Ru", "18b", 0.0139, 0.3632, 0.2738], ["O", "18b", 0.0176, 0.4733, 0.3241], ["O", "18b", 0.0773, 0.2325, 0.5619], ["O", "18b", 0.0867, 0.5354, 0.9501], ["O", "18b", 0.0962, 0.5402, 0.5977]], "relaxed_in": "r²SCAN", "before_relaxation": {"source": "a calculated one from the Alexandria database", "space_group": "R3c", "cell": {"a": 9.067, "c": 28.646}, "sites": [["Sr", "6a", 0, 0, 0], ["Ru", "18b", 0.0105, 0.3623, 0.2737], ["O", "18b", 0.0135, 0.4722, 0.3241], ["O", "18b", 0.0703, 0.2304, 0.561], ["O", "18b", 0.0857, 0.5302, 0.9503], ["O", "18b", 0.0992, 0.5401, 0.5968]]}}, "values": {"formation_energy_eV_per_atom": -1.041, "energy_above_hull_meV_per_atom": 127, "cohesive_energy_eV_per_atom": 4.46, "band_gap_eV": 0.0, "states_at_fermi_level_per_eV_per_atom": 0.62, "unenhanced_sommerfeld_coefficient_mJ_per_K2_per_mol_of_atoms": 1.47, "density_g_per_cm3": 3.05, "volume_Å3_per_atom": 19.84, "magnetic_order": "ferromagnetic", "kind_of_order_is_decided_in_this_method": false, "net_moment_μB_per_formula_unit": 2.0, "dimensions_of_bonding": 3, "is_polar": true, "nearest_neighbours_Å": {"Ru–O": 1.68, "Sr–O": 2.52}, "neighbours": {"Sr": "9 O (3 at 2.52, 3 at 2.67 and 3 at 2.70 Å)", "Ru": "4 O (1 at 1.68 and 3 at 1.72 Å) [RuO₄ tetrahedron, angles 103 to 114°]", "O1": "1 Ru at 1.72 Å and 1 Sr at 2.70 Å", "O2": "1 Ru at 1.72 Å and 1 Sr at 2.52 Å", "O3": "1 Ru at 1.68 Å", "O4": "1 Ru at 1.72 Å and 1 Sr at 2.67 Å"}, "shortest_distances_of_other_pairs_Å": {"Sr–Ru": 3.38}, "lowest_mixture_of_other_formulas": [{"formula": "SrRu2O6", "space_group": "P-31m", "share_of_atoms": 0.562, "formation_energy_eV_per_atom": -1.666, "structure_is_from": "the Materials Project"}, {"formula": "O2", "space_group": "C2/m", "share_of_atoms": 0.219, "formation_energy_eV_per_atom": -0.028, "structure_is_from": "the Materials Project"}, {"formula": "Ru2O5", "space_group": "C2/c", "share_of_atoms": 0.219, "formation_energy_eV_per_atom": -1.031, "structure_is_from": "Alexandria"}], "energy_above_that_mixture_meV_per_atom": 127}, "notes_on_the_results": {"notes": ["DFT reaches this structure both by itself and after a learned potential has taken the relaxation's first steps. No distortion of lower symmetry was looked for, except any that an order of spins or orbitals brings, so the crystal may be unstable against one.", "Through its 9 O, Sr shares edges with 3 Ru, and corners with 3 Ru. Through its 4 O, Ru shares an edge with 1 Sr, and a corner with 1 Sr.", "The magnetic order is undecided, since the lowest states are too close to rank with confidence.", "Any gap is under 0.05 eV. Its Fermi level lies about 0.2 eV above a gap of about 2.5 eV, with 4 electrons between them for every 32 atoms."]}, "run_times": {"relaxation_and_ground_state": ["The learned potential PET-MAD, first guess at the structure, which DFT may not use (32 atoms): 14 s on 4 vCPUs (AMD EPYC).", "r²SCAN single point, 2 runs (32 atoms, 16 k-points, spin-polarised): 32 to 33 s each on 4 vCPUs (AMD EPYC).", "r²SCAN single point, 15 runs: from 11 s (32 atoms, 4×4×4 k-mesh, light settings) to 2.5 min (128 atoms, 16 k-points, spin-polarised, light settings) on 16 vCPUs (AMD EPYC), summing to 14 min.", "r²SCAN relaxation, 2 runs (32 atoms, spin-polarised): 28 s (25 k-points, 6 steps) and 2.4 min (108 k-points, 11 steps) on 16 vCPUs (AMD EPYC).", "r²SCAN single point with band energies, 2 runs (32 atoms, 196 k-points, spin-polarised): 76 s (bands at 20 k-points) and 1.9 min (bands at 60 k-points) on 16 vCPUs (AMD EPYC).", "Together these used 5.5 vCPU-hours."]}}